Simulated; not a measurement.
{"formula": "Tl2Te3", "space_group": "C2/c", "property": "effective masses", "method": {"name": "r²SCAN+rVV10 without spin–orbit coupling or phonons, as the bare bands' conductivity masses, averaged over each edge's carriers at 300 K", "program": "The DFT code and BoltzTraP2 26.3.1", "known_error": "Without spin–orbit coupling, masses in compounds of Tl, Pb, Bi, Po or At can be far off, and in our tests on two lead chalcogenides were about four times the measured ones or more."}, "notes": ["A carrier's mass is the harmonic mean over directions.", "The distance to the next band is the least at one k-point, among the states within 0.1 eV of the edge.", "Spin–orbit coupling on its heavy atoms can change the masses markedly.", "Coordinates of k are in the reciprocal axes of the conventional cell.", "The remaining notes are on the crystal's structure and ground state.", "Without spin–orbit coupling, a narrow gap in r²SCAN+rVV10 of a compound of Sb, Te, Hg or Tl can be too wide as well as too narrow.", "With spin–orbit coupling a gap in r²SCAN+rVV10 is usually too narrow, so it needn't be nearer the real one than the gap without."], "caution": "Some of these results are doubtful; see the notes after them.", "structure": {"cell": {"a": 13.274, "b": 6.563, "c": 7.997, "beta": 106.7}, "sites": [["Tl", "8f", 0.107, 0.1559, 0.4493], ["Te", "4e", 0, 0.6389, 0.25], ["Te", "8f", 0.1822, 0.3557, 0.0786]], "relaxed_in": "r²SCAN+rVV10", "starting_structure": "a calculated one from the Materials Project"}, "values": {"electron_mass_mₑ": 0.22, "electron_masses_by_direction_mₑ": {"at 17° from [101]": 0.12, "along b": 0.26, "at 12° from [10−1]": 0.78}, "electron_density_of_states_mass_mₑ": 0.45, "effective_density_of_conduction_states_at_300_K_per_cm3": 7.6e+18, "conduction_bottom_at": "near k = (0.92, 0, −0.21)", "distance_to_the_next_conduction_band_eV": 0.53, "hole_mass_mₑ": 0.37, "hole_masses_by_direction_mₑ": {"at 3° from [10−1]": 0.18, "at 23° from the normal to the ab plane": 0.8, "along b": 0.81}, "hole_density_of_states_mass_mₑ": 2.3, "effective_density_of_valence_states_at_300_K_per_cm3": 9e+19, "valence_top_at": "near k = (0.17, 0.03, 0.13)", "distance_to_the_next_valence_band_eV": 0.01}, "ground_state": {"method": "r²SCAN+rVV10", "program": "dft", "energy_above_hull_meV_per_atom": 0, "magnetic_order": "none"}, "notes_on_the_results": {"notes": ["HSE06 puts the valence top near k = (0, 0.12, 0), so the holes' masses may differ from these.", "A check of the slopes at some points suggests that the interpolation makes the holes about 9% too light.", "The remaining notes are on the crystal's structure and ground state.", "Only estimates put some other structures of this formula higher, so one may still be lower. They rest partly on a stored DFT result in the DFT code's r²SCAN, shifted by a fit to the scale of the DFT code's r²SCAN+rVV10, and partly on a structure that a learned potential relaxed, and DFT didn't."]}, "run_times": {"this_property": ["r²SCAN+rVV10 single point with band energies, 6 runs (10 atoms, 72 k-points): from 9 s (bands at 53 k-points) to 20 s (bands at 320 k-points) on 16 vCPUs (AMD EPYC), summing to 97 s.", "r²SCAN+rVV10 single point with band energies (10 atoms, 72 k-points, bands at 2 k-points): 15 s on 4 vCPUs (AMD EPYC).", "BoltzTraP2, band interpolation and Boltzmann transport (10 atoms, 5 bands, 688 irreducible k-points): 30 s on 4 vCPUs (AMD EPYC).", "Together these used 29 vCPU-minutes."]}}